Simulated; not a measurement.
{"formula": "Sm3Ir", "space_group": "Pnma", "property": "electric field gradients and quadrupole couplings", "method": {"name": "r²SCAN", "program": "our DFT code", "known_error": "These runs use our DFT code's usual PAW data, as the ground state did."}, "notes": ["The gradients are for atoms at rest. Vzz is the tensor's principal value of largest size. A coupling is the size of eQVzz/h, for the isotope's tabulated quadrupole moment Q (Stone, IAEA, INDC(NDS)-0833, 2021). A site's number counts its element's sites in the structure's order.", "Spin–orbit coupling is left out, which can move the gradients at and beside Ir. In our tests it moved some heavy elements' by next to nothing, and Bi's in Bi₂Se₃ by over half.", "The gradients are those of the magnetic state, whose order, uneven filling of the orbitals or slight distortion can give a site a gradient or an asymmetry that the structure's symmetry forbids. Where it makes a site's atoms differ, the largest is given. An NQR line leaves out the hyperfine field of that order, which would split it.", "In our tests on five metals of lanthanides with 4f in the core, each relaxed in both codes, our DFT code's and VASP's gradients at atoms other than the lanthanide and Pt differed by up to a quarter, and small ones and their asymmetries by more.", "Any hyperfine field from the 4f moments of Sm is left out.", "The remaining notes are on the crystal's structure and ground state.", "Sm is calculated as trivalent, with its 4f electrons held in the core, so their moment and levels are left out. Its PAW file is pslibrary's, regenerated with an added f projector that was set by agreement with VASP.", "The ground state's values with spin–orbit coupling are our DFT code's without it, plus the changes that VASP finds in r²SCAN, since our DFT code can't add it with our PAW files that hold 4f electrons in the core."], "caution": "Some of these results are doubtful; see the notes after them.", "values": {"sites": {"Sm1": {"Vzz_1e21_V_per_m2": null}, "Sm2": {"Vzz_1e21_V_per_m2": null}, "Ir": {"Vzz_1e21_V_per_m2": 21.1, "asymmetry": 0.64, "Vzz_axis": "along a", "isotope": "191Ir", "quadrupole_coupling_size_MHz": 416, "highest_NQR_line_MHz": 222}}}, "structure": {"cell": {"a": 7.28, "b": 9.674, "c": 6.478}, "sites": [["Sm", "4c", 0.0377, 0.25, 0.1402], ["Sm", "8d", 0.1724, 0.0655, 0.6755], ["Ir", "4c", 0.3815, 0.25, 0.9454]], "relaxed_in": "r²SCAN", "starting_structure": "a calculated one from the Materials Project"}, "ground_state": {"method": "r²SCAN", "program": "our DFT code", "energy_above_hull_meV_per_atom": 0, "magnetic_order_without_4f_moments": "ferromagnetic", "kind_of_order_is_decided_in_this_method": false}, "notes_on_the_results": {"notes": ["In 10²¹ V/m², Vzz comes out as −11.8 (asymmetry 0.73) at Sm1 and +9.4 (asymmetry 0.68) at Sm2. That isn't given as a value, since the 4f electrons are frozen as a round shell, which leaves out their own gradient.", "By Löwdin's projections in our DFT code, Ir's d orbitals hold 8.12 electrons, and dxy + dx²−y² − (dxz + dyz)/2 − dz² is +0.01, with z along the axis of Vzz. These counts move charge from anions to cations, so they compare only between sites with like neighbours, and to about 0.03 electron. A positive imbalance makes Vzz more positive, but uneven p orbitals, which aren't counted, often outweigh it.", "The gradient at Ir is less sure than the known error says.", "The remaining notes are on the crystal's structure and ground state.", "DFT often gives a metal weak moments, outside its 4f shells, that the real one lacks, so this one's may not be real. In the real crystal, ordered 4f spins can induce such weak moments, and set their order."]}, "run_times": {"this_property": ["Our DFT code, r²SCAN single point with electric field gradients (16 atoms, 420 k-points, spin-polarised): 5.5 min on 16 vCPUs (Intel Xeon).", "Our DFT code, r²SCAN single point with electric field gradients on a coarser k-mesh as a check (16 atoms, 200 k-points, spin-polarised): 3.7 min on 16 vCPUs (Intel Xeon).", "Our DFT code, r²SCAN single point, 2 runs (16 atoms, 200 k-points, spin-polarised): 87 to 88 s each on 16 vCPUs (AMD EPYC).", "Together these used 3.2 vCPU-hours."]}}